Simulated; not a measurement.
{"formula": "Cs2LiAlH6", "space_group": "P-3m1", "property": "orbital make-up of the electronic states", "method": {"name": "r²SCAN, with Löwdin's projections of the states", "program": "our DFT code", "known_error": "In our tests on 61 crystals, our DFT code and VASP agreed within 0.05 eV on a centre and 1 point on a share nine times in ten, but another choice of orbitals often changes a share by 10 to 60% of itself, and typically moves a centre by 0.1 eV, or by 0.3 for an early metal's d and 0.7 for a metal's p."}, "notes": ["Our DFT code projects the states on free atoms' orbitals, made orthogonal by Löwdin's method, and our own script averages over energy, so counts and shares are approximate.", "A shell's centre is the mean energy of the middle 80% of its filled states, over all its element's atoms, and its marks are the means around their 10% and 90% points. Its count includes its share of the bonds, so a formally empty shell has one too.", "Energies are from the valence-band top, and states are counted down to −12 eV, or −17 for Cs 5p and Al 3p. A shell may have gaps between its marks, so its centre is a mean and needn't be a level. Weight in a distant band can pull a mark far out, and the centre too.", "The shares of the highest filled and the lowest empty state are means over any states that are degenerate with them. Those within 0.3 eV can differ, since a flatter band nearby can outweigh that state.", "The empty d shell of Cs isn't projected on, so the other atoms' shares take in part of that weight.", "These states are calculated without spin–orbit coupling, which would split Cs 5p.", "The remaining notes are on the crystal's structure and ground state.", "The gap in r²SCAN is typically 20 to 30% too narrow, by our tests."], "caution": "Some of these results are doubtful; see the notes after them.", "structure": {"cell": {"a": 6.175, "c": 4.92}, "sites": [["Cs", "2d", "1/3", "2/3", 0.2458], ["Li", "1a", 0, 0, 0], ["Al", "1b", 0, 0, 0.5], ["H", "6i", 0.1311, 0.8689, 0.7175]], "relaxed_in": "r²SCAN", "starting_structure": "a calculated one, made by putting other elements into a structure from the Materials Project or the Crystallography Open Database and relaxing it with the learned potential PET-OMat"}, "values": {"filled_shells": {"Cs 5p": {"electrons_per_atom": 6.0, "centre_eV": -7.88, "lower_mark_eV": -8.3, "upper_mark_eV": -7.1}, "Al 3p": {"electrons_per_atom": 2.2, "centre_eV": -2.51, "lower_mark_eV": -4.6, "upper_mark_eV": -2.0}, "H 1s": {"electrons_per_atom": 1.4, "centre_eV": -1.82, "lower_mark_eV": -5.3, "upper_mark_eV": -0.3}}, "shares_within_0.3_eV_of_the_valence_band_top_percent": {"H 1s": 96, "the rest": 4}, "shares_within_0.3_eV_of_the_conduction_band_bottom_percent": {"H 1s": 1, "the rest": 99}, "shares_of_the_highest_filled_state_percent": {"H 1s": 98, "the rest": 2}, "shares_of_the_lowest_empty_state_percent": {"the rest": 100}}, "ground_state": {"method": "r²SCAN", "program": "our DFT code", "energy_above_hull_meV_per_atom": 0, "magnetic_order": "none"}, "notes_on_the_results": {"notes": ["The highest energy at which Cs 5p holds most of the states is −7.53 eV, and the next band begins 1.35 eV above that.", "The rest of the states lies in shells that aren't named, such as most elements' outer s, or in no orbital, as between the atoms. At the conduction-band bottom it is so large that the named shells are a poor description. Most metals' empty p shells aren't projected on, so their neighbours' counts and shares take in part of that weight."]}, "run_times": {"this_property": ["Our DFT code, r²SCAN single point with density of states (10 atoms, 5×5×5 k-mesh, 11×11×11 k-mesh for the density of states): 7 s on 16 vCPUs (AMD EPYC)."]}}